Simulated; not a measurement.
{"formula": "BaPdO3", "space_group": "P6_3/mmc", "property": "relaxed structure and formation energy", "method": {"name": "r²SCAN", "program": "dft", "known_error": "On oxides and halides in our tests, it missed measured formation enthalpies by 0.07 eV per atom and volumes by 1% on average. Its competing phases and elements may have used any of our builds. Put on one zero, their energies agreed within 0.13 meV per atom in nine of ten, but about one magnetic run in fifty ended in another state."}, "notes": ["A learned potential took the relaxation's first steps, and DFT finished it. No distortion of lower symmetry was looked for, except any that an order of spins or orbitals brings, so the crystal may be unstable against one.", "The hull is built from a list of measured and predicted phases of these elements, in the same method. Most of those were relaxed by a learned potential and then loosely by DFT, which in a few left the potential's cell as it was.", "In our tests the cohesive energies of 22 transition metals missed by 0.4 eV per atom on average, and a compound carries its elements' errors in proportion.", "The formation energy is relative to bcc Ba, fcc Pd (ferromagnetic in r²SCAN, unlike the real metal; the moments lower that metal by about 10 meV per Pd atom) and O₂ molecules.", "In our tests on compounds of Rh, Ir, Pd, Pt or Au with oxygen or a halogen, the gap in r²SCAN was typically 30 to 50% narrower than HSE06's, which may itself be too wide."], "values": {"formation_energy_eV_per_atom": -1.639, "energy_above_hull_meV_per_atom": 25, "cohesive_energy_eV_per_atom": 4.57, "band_gap_eV": 1.79, "gap_is_direct": false, "least_direct_gap_eV": 2.06, "density_g_per_cm3": 6.54, "volume_Å3_per_atom": 14.81, "magnetic_order": "none", "dimensions_of_bonding": 3, "is_polar": false, "nearest_neighbours_Å": {"Pd–O": 2.01, "Ba–O": 2.85}, "neighbours": {"Ba": "12 O (6 at 2.85 and 6 at 3.17 Å) [BaO₁₂ anticuboctahedron]", "Pd": "6 O at 2.01 Å [PdO₆ octahedron, angles 82 to 98°]", "O": "2 Pd at 2.01 Å (81° apart) and 4 Ba (2 at 2.85 and 2 at 3.17 Å)"}, "shortest_distances_of_other_pairs_Å": {"Pd–Pd": 2.63, "Ba–Pd": 3.54}, "lowest_mixture_of_other_formulas": [{"formula": "Ba6Pd5O15", "space_group": "C2", "share_of_atoms": 0.847, "formation_energy_eV_per_atom": -1.802, "structure_is_by_analogy": true}, {"formula": "BaPd8O16", "space_group": "P2/c", "share_of_atoms": 0.116, "formation_energy_eV_per_atom": -0.733, "structure_is_by_analogy": true}, {"formula": "O2", "space_group": "C2/m", "share_of_atoms": 0.037, "formation_energy_eV_per_atom": -0.028, "structure_is_from": "the Materials Project"}], "energy_above_that_mixture_meV_per_atom": -28}, "structure": {"cell": {"a": 5.703, "c": 5.257}, "sites": [["Ba", "2c", "1/3", "2/3", 0.25], ["Pd", "2a", 0, 0, 0], ["O", "6h", 0.8455, 0.691, 0.25]], "relaxed_in": "r²SCAN", "before_relaxation": {"source": "a calculated one from the Open Quantum Materials Database", "space_group": "P6_3/mmc", "cell": {"a": 5.655, "c": 5.273}, "sites": [["Ba", "2c", "1/3", "2/3", 0.25], ["Pd", "2a", 0, 0, 0], ["O", "6h", 0.8416, 0.6832, 0.25]]}}, "notes_on_the_results": {"notes": ["Through its 12 O, Ba shares faces with 8 Ba and 6 Pd, and corners with 6 Ba and 6 Pd. Through its 6 O, Pd shares faces with 6 Ba and 2 Pd, and corners with 6 Ba.", "The crystal lies 25 meV per atom above another structure of this formula, one built by analogy with a form of BaMnO₃, in space group P6_3cm. That structure has a formation energy of −1.664 eV per atom and 15.1 Å³ per atom, and is listed with 30 atoms in its primitive cell. On its own mesh of k-points, that structure's gap is 1.9 eV in r²SCAN.", "The relaxed crystal is itself among the listed phases, one built by analogy with a form of BaNiO₃.", "No moments survive from a start with parallel spins.", "The band gap is indirect, from a point near k = (0.29, 0, 0) to a point near k = (0.5, 0, 0.37). The least direct gap lies at M. Here k is in the reciprocal axes of the conventional cell."]}, "run_times": {"relaxation_and_ground_state": ["The learned potential PET-MAD, first guess at the structure, which DFT may not use (10 atoms): 9 s on 4 vCPUs (Intel Xeon).", "r²SCAN single point, 2 runs (10 atoms): 14 s (80 k-points, spin-polarised) and 17 s (7×7×7 k-mesh) on 4 vCPUs (Intel Xeon).", "r²SCAN relaxation (10 atoms, 80 k-points, 5 steps): 16 s on 4 vCPUs (Intel Xeon).", "r²SCAN single point with band energies, 2 runs (10 atoms, 80 k-points): 14 s (bands at 24 k-points) and 21 s (bands at 60 k-points) on 4 vCPUs (Intel Xeon).", "Together these used 6.1 vCPU-minutes."]}}